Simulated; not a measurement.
{"formula": "Ni3Sn", "space_group": "P6_3/mmc", "property": "electron–phonon coupling and superconductivity", "method": {"name": "Harmonic phonons and their coupling to the electrons by linear response in r²SCAN, without spin–orbit coupling, and then the isotropic Eliashberg equations, with an assumed μ* of 0.13, the conventional value (arXiv:cond-mat/9604124), which we take at the phonons' root mean square energy", "program": "dft", "known_error": "In our tests on 39 superconductors it gave 0.3 to 5.5 times the measured transition temperature, and typically 1.3 times, on 20 its λ was typically 1.5 times the value inferred from experiment, and a few metals that hardly superconduct, or don't, got transitions of up to 12 K."}, "notes": ["The mesh of phonons stands for a supercell 13 Å wide. The electrons' smearing of 0.4 eV, with which the phonons were calculated, can hide a weak charge-density wave. For the sums over the Fermi surface, the phonons and their coupling were interpolated onto a much denser mesh.", "A transition temperature of zero means that none was found down to 0.1 K."], "caution": "Some of these results are doubtful; see the notes after them.", "values": {"electron_phonon_coupling_lambda": 0.16, "lambda_by_the_element_that_moves": {"Ni": 0.11, "Sn": 0.04}, "three_lowest_branches_share_of_lambda_percent": 19, "most_strongly_coupled_share_of_the_zone_that_gives_half_of_lambda_percent": 29, "superconducting_temperature_K": 0.0, "superconducting_temperature_at_other_mu_star_K": {"0.10": 0, "0.16": 0}, "superconducting_temperature_anisotropic_K": 0.0, "sommerfeld_coefficient_with_phonon_enhancement_mJ_per_K2_per_mol_of_formula_units": 5.8, "states_of_both_spins_at_fermi_level_per_eV_per_atom": 0.53, "plasma_energy_eV": 4.1, "root_mean_square_fermi_speed_1e6_m_per_s": 0.39, "coupling_weighted_logarithmic_mean_phonon_energy_meV": 18, "coupling_weighted_root_mean_square_phonon_energy_meV": 20, "lambda_times_mean_square_phonon_energy_meV2": 64, "phonon_energy_below_which_half_of_lambda_lies_meV": 19, "highest_phonon_energy_meV": 34}, "measured": ["The measured Sommerfeld coefficient is 9 mJ/K² per mole of formula units, from the heat capacity, on a polycrystal (Ye et al., Nature Physics, 2024).", "A measured coefficient includes the enhancement of the electrons' mass by phonons and by spin fluctuations.", "Measured: Sommerfeld coefficient 2.25 mJ/(K² mol of atoms) (from the heat capacity, on a polycrystal)."], "structure": {"cell": {"a": 5.245, "c": 4.207}, "sites": [["Ni", "6h", 0.8406, 0.6812, 0.25], ["Sn", "2c", "1/3", "2/3", 0.25]], "relaxed_in": "r²SCAN", "starting_structure": "a measured one from the Crystallography Open Database"}, "ground_state": {"method": "r²SCAN", "program": "dft", "energy_above_hull_meV_per_atom": 8, "magnetic_order": "none"}, "notes_on_the_results": {"notes": ["With an eighth of the points on the mesh for the Fermi surface, λ comes out within 1%. The full mesh's density of states is within 3% of the converged one. The phonons' own mesh wasn't refined. The phonons were calculated directly at none of the wavevectors that would double the primitive cell, so an instability there could be missed."]}, "run_times": {"this_property": ["r²SCAN single point, 2 runs (8 atoms): 6 s (150 k-points) and 16 s (1,200 k-points) on 4 vCPUs (AMD EPYC).", "r²SCAN relaxation (8 atoms, 441 k-points, 3 steps): 12 s on 4 vCPUs (AMD EPYC).", "r²SCAN DFPT electron–phonon coupling with its ground state, Boltzmann resistivity and Eliashberg equations (8 atoms, 9×9×9 k-mesh, 3×3×3 q-mesh, 20×20×20 fine k- and q-mesh): 11 min on 60 vCPUs (Intel Xeon).", "Together these used 11 vCPU-hours."]}}